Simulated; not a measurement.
{"formula": "La2Rh4GeSi3", "space_group": "P-4m2", "property": "plasma frequency and Fermi velocity", "method": {"name": "r²SCAN", "program": "The DFT code and BoltzTraP2 26.3.1", "known_error": "In our tests on 28 metals, its plasma frequencies missed the measured ones by 13% in the median and were mostly too high, most of all in the magnets Fe and FeSn, at 1.7 and 2.6 times the measured."}, "notes": ["BoltzTraP2 interpolated the bands from 288 irreducible k-points. The sums over the Fermi surface are at 300 K, without spin–orbit coupling. The plasma frequency is Drude's, unscreened. All electrons are taken to have one mean free path λ, which isn't calculated. Correlations that make electrons heavier are left out."], "values": {"plasma_frequency_eV": 4.08, "rms_fermi_velocity_1e5_m_per_s": 4.47, "resistivity_times_mean_free_path_1e-16_ohm_m2": 14.0, "lowest_plasma_frequency_eV": 2.01, "highest_plasma_frequency_eV": 4.79, "resistivity_times_mean_free_path_along_best_axis_1e-16_ohm_m2": 10.3, "resistivity_times_mean_free_path_along_worst_axis_1e-16_ohm_m2": 52.9}, "structure": {"cell": {"a": 4.232, "c": 9.93}, "sites": [["La", "2g", 0, 0.5, 0.2556], ["Rh", "1a", 0, 0, 0], ["Rh", "1b", 0.5, 0.5, 0], ["Rh", "2g", 0, 0.5, 0.6303], ["Ge", "1c", 0.5, 0.5, 0.5], ["Si", "1d", 0, 0, 0.5], ["Si", "2g", 0, 0.5, 0.8761]], "relaxed_in": "r²SCAN", "starting_structure": "a calculated one from the Alexandria database"}, "ground_state": {"method": "r²SCAN", "program": "dft", "energy_above_hull_meV_per_atom": 43, "magnetic_order": "none"}, "notes_on_the_results": {"notes": ["The plasma frequency is 4.79 eV in the ab plane and 2.01 along c, with a root mean square of 4.08. On their own k-mesh, these sums have 0.57 states per eV and atom at the Fermi level.", "The resistivity times λ is 10.3 × 10⁻¹⁶ Ω m² in the ab plane and 52.9 along c, with a harmonic mean of 14.0."]}, "run_times": {"this_property": ["r²SCAN single point with band energies (10 atoms, 256 k-points, bands at 50 k-points): 23 s on 4 vCPUs (AMD EPYC).", "r²SCAN single point with band energies, 4 runs (10 atoms, 256 k-points): from 13 s (bands at 126 k-points) to 31 s (bands at 320 k-points) on 16 vCPUs (AMD EPYC), summing to 89 s.", "BoltzTraP2, band interpolation and Boltzmann transport, 3 runs (10 atoms, 9 bands): from 5 s (50 irreducible k-points) to 5 s (288 irreducible k-points) on 4 vCPUs (AMD EPYC), summing to 15 s.", "Together these used 26 vCPU-minutes."]}}